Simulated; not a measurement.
{"material": "Ni(001) on CaCO₃(10−14) (calcite structure)", "family": "metal films on oxides and halides", "design": {"metal": "Ni(001)", "substrate": "CaCO3(10-14)"}, "interface": "Ni(001) on CaCO₃(10−14) (calcite structure)", "metal_structure": "fcc", "model": "A clean film on a clean face, at 0 K. It is strained to a common cell with at least six of its atoms to a layer, and never to a smaller one or a multiple of that, even where the two lattices match, so it usually meets the face at many different sites. The work of adhesion is the work to part them, or twice the metal's surface energy if that is less. The contact angle follows from it by the Young–Dupré equation.", "method": "r²SCAN+rVV10 with PAW at 450 eV, in the DFT code. The learned potential PET-MAD searched for the face's reconstruction and the film's placing, and DFT relaxed the lowest that it found, with the ceramic's lower half held and the film's outer layers rigid. There is no dipole correction. Each material's crystal and surface energy, and an insulator's band edges, were calculated once beforehand, and aren't among this design's timed runs.", "check_against_measurements": {"summary": "The work of adhesion was compared with published wetting, mostly read at second hand (Harding 1970, Ogino 1973, Li 1992, Gladkikh 2015, and others). Nearly all is of liquid drops, whose works were divided by 0.78, the median ratio of the liquids' measured tensions to the calculated surface energies. On 46 pairs, changes were 0.73 J/m² off, against 0.84 for predicting none, but changes of substrate alone were no better than predicting none, and Fe, Co and Ni on silica came out about 1 J/m² too low. So the least change is supported only for a change of metal. A single contact angle, fitted to all pairs, does better, at 0.60. Pairs that reacted in the laboratory were left out, though some are allowed here, such as Ti on MgO. The angle was not scored, and the height and the barrier are unchecked. Three pairs that were found later, on Y₂O₃ and BaTiO₃, were missed by 0.4 to 0.6 J/m², and leave those figures nearly as they are. Only 16 of the listed crystals were compared, so the rest are unchecked, as are films of Sb, Bi and compounds.", "properties": {"work of adhesion": {"bar": "missed, with an error in a change of 0.73 J/m² where at most 0.45 was allowed, and 73% of signs right where 80% were needed", "least_change_taken_as_resolved": "0.8 J/m²"}}, "failed": {"a work of adhesion's change between two substrates": "an error in a change of 0.68 J/m², against a bar of 0.45 and 0.60 for predicting no change"}}, "warnings": ["The pair was screened for reactions by a potential with no spin, which can miss this metal's."], "work_of_adhesion_J_per_m2": 0.89, "work_to_part_J_per_m2": 0.89, "work_to_part_before_sides_relax_J_per_m2": 1.12, "work_to_part_by_PET_MAD_J_per_m2": 0.59, "given_back_as_sides_relax_J_per_m2": {"film": 0.13, "ceramic": 0.1}, "contact_angle_degrees": 134, "metal_surface_energy_J_per_m2": 2.91, "ceramic_surface_energy_mean_of_both_faces_J_per_m2": 0.64, "first_layer_above_highest_ceramic_atom_angstrom": 2.05, "first_layer_to_nearest_ceramic_atom": {"Ni–O": {"least_angstrom": 1.98, "mean_angstrom": 2.74, "film_atoms": 13, "film_atoms_near_the_least": 5, "near_means_within_angstrom": 0.35}, "Ni–Ca": {"least_angstrom": 2.93, "mean_angstrom": 3.33, "film_atoms": 13, "film_atoms_near_the_least": 6, "near_means_within_angstrom": 0.35}, "Ni–C": {"least_angstrom": 2.81, "mean_angstrom": 3.35, "film_atoms": 13, "film_atoms_near_the_least": 5, "near_means_within_angstrom": 0.35}}, "in_the_top_angstrom_of_a_cell_of_the_bare_face": "4 O, 2 C and 2 Ca", "area_angstrom2": 80.3, "film_principal_strains": [0.0609, -0.0311], "angle_as_laid_between_film_shortest_in_plane_bond_and_face_shortest_repeat_degrees": 15.0, "k_mesh": [3, 3, 1], "electron_barrier_with_HSE06_edges_eV": 3.46, "ceramic_HSE06_gap_on_its_mesh_eV": 7.19, "barrier_range_over_the_middle_atoms_eV": 0.25, "barrier_definition": "The bulk's HSE06 conduction edge, lined up on the electrostatic potential at the slab's middle atoms, less the slab's r²SCAN+rVV10 Fermi level. The range is the span of those atoms' line-ups. That span is between single sites of a thin, relaxed slab, and isn't the mean's error. In 173 test designs the innermost atoms alone moved the mean by at most about 0.25 eV.", "bulk_HSE06_and_r2SCAN_edges_seconds_on_16_CPUs": 52, "crystals": ["CaCO₃ is indexed in R-3c, with a = 4.994 Å, c = 16.799 Å, as DFT relaxed it. It started from the Crystallography Open Database's entry 9000965, which PET-MAD relaxed first."], "structure_relaxed_by_PET_MAD": {"cell_angstrom": [[-6.827, -4.242, 0.0], [5.271, -8.483, 0.0], [0.0, 0.0, 25.64]], "elements": ["O", "O", "O", "O", "Ca", "Ca", "C", "C", "C", "C", "O", "O", "Ca", "Ca", "O", "O", "O", "O", "O", "O", "O", "O", "O", "O", "Ca", "Ca", "C", "C", "C", "C", "O", "O", "Ca", "Ca", "O", "O", "O", "O", "O", "O", "O", "O", "O", "O", "Ca", "Ca", "C", "C", "C", "C", "O", "O", "Ca", "Ca", "O", "O", "O", "O", "O", "O", "Ni", "Ni", "Ni", "Ni", "Ni", "Ni", "Ni", "Ni", "Ni", "Ni", "Ni", "Ni", "Ni", "Ni", "Ni", "Ni", "Ni", "Ni", "Ni", "Ni", "Ni", "Ni", "Ni", "Ni", "Ni", "Ni", "Ni", "Ni", "Ni", "Ni", "Ni", "Ni", "Ni", "Ni", "Ni", "Ni", "Ni", "Ni", "Ni", "Ni", "Ni", "Ni", "Ni", "Ni", "Ni", "Ni", "Ni", "Ni", "Ni", "Ni", "Ni", "Ni"], "positions_angstrom": [[-3.015, -3.87, 5.501], [-0.38, -8.112, 5.501], [1.241, -3.108, 5.5], [3.876, -7.35, 5.5], [-2.414, -7.395, 6.257], [-5.049, -3.153, 6.257], [-5.363, -6.307, 6.18], [-2.728, -10.549, 6.18], [-1.981, -4.134, 6.18], [0.654, -8.376, 6.18], [-6.123, -5.259, 6.097], [-3.488, -9.5, 6.097], [0.985, -5.25, 6.256], [3.62, -9.492, 6.256], [-1.379, -5.281, 6.095], [1.256, -9.523, 6.095], [-4.334, -6.256, 6.98], [-1.699, -10.497, 6.98], [-1.476, -3.235, 6.979], [1.159, -7.477, 6.979], [0.991, -4.506, 8.45], [3.626, -8.748, 8.45], [-4.381, -3.479, 8.451], [-1.745, -7.721, 8.451], [-1.018, -3.572, 9.227], [1.618, -7.813, 9.227], [-1.407, -6.753, 9.227], [-4.042, -2.511, 9.227], [2.007, -4.632, 9.227], [-0.628, -0.39, 9.227], [-2.085, -5.661, 9.227], [0.55, -9.902, 9.227], [-4.431, -5.692, 9.227], [-1.796, -9.934, 9.227], [0.05, -1.483, 9.227], [2.686, -5.724, 9.227], [-3.046, -2.643, 10.034], [-0.404, -6.883, 10.031], [-4.513, -7.918, 10.038], [-1.854, -12.165, 10.028], [-4.541, -5.147, 11.561], [-1.972, -9.228, 11.441], [-0.712, -3.858, 11.495], [2.319, -8.175, 11.533], [-3.881, -8.227, 12.294], [-1.243, -12.612, 12.258], [-0.261, -3.119, 12.417], [2.646, -7.17, 12.265], [-3.479, -5.143, 12.288], [-0.938, -9.421, 12.163], [-0.837, -1.998, 12.74], [1.935, -6.108, 12.256], [-0.402, -6.192, 12.306], [-3.2, -1.886, 12.288], [-2.722, -6.173, 12.3], [-0.263, -10.504, 12.073], [0.79, -3.504, 13.053], [3.715, -7.241, 12.987], [-3.196, -4.094, 12.981], [-0.554, -8.481, 12.969], [-4.428, -5.752, 15.158], [-2.749, -3.855, 14.913], [-0.978, -1.744, 14.9], [-6.102, -4.108, 15.168], [-2.686, -7.35, 15.118], [-0.957, -5.447, 15.16], [0.801, -3.448, 14.992], [-0.809, -8.856, 14.902], [0.826, -6.982, 15.177], [-4.31, -9.319, 15.148], [-4.453, -2.141, 15.125], [2.439, -8.712, 15.113], [-2.651, -11.011, 14.889], [-6.164, -5.936, 16.722], [-4.396, -3.912, 16.74], [-2.694, -2.007, 16.677], [-1.048, -0.045, 16.696], [-4.382, -7.538, 16.751], [-2.68, -5.555, 16.739], [-0.998, -3.597, 16.652], [-2.582, -9.155, 16.675], [-0.945, -7.219, 16.743], [0.764, -5.207, 16.744], [-0.946, -10.781, 16.667], [0.781, -8.856, 16.744], [2.545, -6.868, 16.735], [-4.397, -5.735, 18.407], [-2.702, -3.777, 18.407], [-1.006, -1.819, 18.407], [-6.138, -4.103, 18.407], [-2.656, -7.366, 18.407], [-0.96, -5.408, 18.407], [0.735, -3.451, 18.407], [-0.914, -8.998, 18.407], [0.781, -7.04, 18.407], [-4.351, -9.324, 18.407], [-4.443, -2.146, 18.407], [2.523, -8.671, 18.407], [-2.609, -10.955, 18.407], [-6.116, -5.898, 20.14], [-4.42, -3.94, 20.14], [-2.725, -1.982, 20.14], [-1.03, -0.025, 20.14], [-4.374, -7.529, 20.14], [-2.679, -5.572, 20.14], [-0.983, -3.614, 20.14], [-2.633, -9.161, 20.14], [-0.937, -7.203, 20.14], [0.758, -5.245, 20.14], [-0.891, -10.792, 20.14], [0.804, -8.834, 20.14], [2.5, -6.877, 20.14]]}, "structure_relaxed_by_DFT": {"cell_angstrom": [[-6.827, -4.242, 0.0], [5.271, -8.483, 0.0], [0.0, 0.0, 25.64]], "elements": ["O", "O", "O", "O", "Ca", "Ca", "C", "C", "C", "C", "O", "O", "Ca", "Ca", "O", "O", "O", "O", "O", "O", "O", "O", "O", "O", "Ca", "Ca", "C", "C", "C", "C", "O", "O", "Ca", "Ca", "O", "O", "O", "O", "O", "O", "O", "O", "O", "O", "Ca", "Ca", "C", "C", "C", "C", "O", "O", "Ca", "Ca", "O", "O", "O", "O", "O", "O", "Ni", "Ni", "Ni", "Ni", "Ni", "Ni", "Ni", "Ni", "Ni", "Ni", "Ni", "Ni", "Ni", "Ni", "Ni", "Ni", "Ni", "Ni", "Ni", "Ni", "Ni", "Ni", "Ni", "Ni", "Ni", "Ni", "Ni", "Ni", "Ni", "Ni", "Ni", "Ni", "Ni", "Ni", "Ni", "Ni", "Ni", "Ni", "Ni", "Ni", "Ni", "Ni", "Ni", "Ni", "Ni", "Ni", "Ni", "Ni", "Ni", "Ni", "Ni", "Ni"], "positions_angstrom": [[-3.015, -3.87, 5.501], [-0.38, -8.112, 5.501], [1.241, -3.108, 5.5], [3.876, -7.35, 5.5], [-2.414, -7.395, 6.257], [-5.049, -3.153, 6.257], [-5.363, -6.307, 6.18], [-2.728, -10.549, 6.18], [-1.981, -4.134, 6.18], [0.654, -8.376, 6.18], [-6.123, -5.259, 6.097], [-3.488, -9.5, 6.097], [0.985, -5.25, 6.256], [3.62, -9.492, 6.256], [-1.379, -5.281, 6.095], [1.256, -9.523, 6.095], [-4.334, -6.256, 6.98], [-1.699, -10.497, 6.98], [-1.476, -3.235, 6.979], [1.159, -7.477, 6.979], [0.991, -4.506, 8.45], [3.626, -8.748, 8.45], [-4.381, -3.479, 8.451], [-1.745, -7.721, 8.451], [-1.018, -3.572, 9.227], [1.618, -7.813, 9.227], [-1.407, -6.753, 9.227], [-4.042, -2.511, 9.227], [2.007, -4.632, 9.227], [-0.628, -0.39, 9.227], [-2.085, -5.661, 9.227], [0.55, -9.902, 9.227], [-4.431, -5.692, 9.227], [-1.796, -9.934, 9.227], [0.05, -1.483, 9.227], [2.686, -5.724, 9.227], [-3.037, -2.639, 10.022], [-0.394, -6.879, 10.017], [-4.503, -7.909, 10.022], [-1.852, -12.163, 10.023], [-4.523, -5.143, 11.521], [-1.973, -9.216, 11.397], [-0.672, -3.861, 11.461], [2.275, -8.141, 11.491], [-3.845, -8.179, 12.27], [-1.19, -12.588, 12.275], [-0.227, -3.087, 12.363], [2.654, -7.148, 12.223], [-3.441, -5.114, 12.226], [-0.933, -9.389, 12.12], [-0.833, -1.975, 12.666], [1.979, -6.063, 12.223], [-0.361, -6.159, 12.29], [-3.194, -1.838, 12.265], [-2.677, -6.14, 12.236], [-0.244, -10.466, 12.025], [0.836, -3.432, 12.999], [3.715, -7.275, 12.942], [-3.162, -4.054, 12.9], [-0.574, -8.447, 12.932], [-4.432, -5.749, 15.161], [-2.748, -3.877, 14.879], [-0.968, -1.707, 14.859], [-6.096, -4.1, 15.184], [-2.696, -7.362, 15.129], [-0.939, -5.44, 15.169], [0.769, -3.489, 14.973], [-0.871, -8.932, 14.889], [0.804, -7.004, 15.175], [-4.306, -9.312, 15.142], [-4.448, -2.157, 15.129], [2.446, -8.706, 15.111], [-2.602, -10.975, 14.866], [-6.169, -5.941, 16.717], [-4.375, -3.922, 16.741], [-2.692, -2.002, 16.67], [-1.044, -0.046, 16.694], [-4.384, -7.541, 16.75], [-2.675, -5.562, 16.735], [-0.992, -3.599, 16.663], [-2.592, -9.166, 16.694], [-0.949, -7.226, 16.736], [0.779, -5.216, 16.741], [-0.922, -10.78, 16.695], [0.778, -8.857, 16.735], [2.552, -6.87, 16.718], [-4.393, -5.738, 18.447], [-2.698, -3.78, 18.447], [-1.003, -1.822, 18.447], [-6.135, -4.106, 18.447], [-2.652, -7.369, 18.447], [-0.957, -5.412, 18.447], [0.739, -3.454, 18.447], [-0.91, -9.001, 18.447], [0.785, -7.043, 18.447], [-4.347, -9.327, 18.447], [-4.44, -2.149, 18.447], [2.526, -8.674, 18.447], [-2.606, -10.958, 18.447], [-6.112, -5.901, 20.18], [-4.416, -3.943, 20.18], [-2.721, -1.986, 20.18], [-1.026, -0.028, 20.18], [-4.37, -7.532, 20.18], [-2.675, -5.575, 20.18], [-0.98, -3.617, 20.18], [-2.629, -9.164, 20.18], [-0.934, -7.206, 20.18], [0.762, -5.248, 20.18], [-0.887, -10.795, 20.18], [0.808, -8.838, 20.18], [2.503, -6.88, 20.18]]}, "run_times": ["search of a film's placings with PET-MAD (112 atoms): 139 s on 16 vCPUs (AMD EPYC).", "r²SCAN+rVV10 relaxation of a slab (112 atoms): 602 s on 60 vCPUs (Intel Xeon).", "r²SCAN+rVV10 relaxation of a slab, 4 runs (52 to 60 atoms): 38 to 1,305 s each on 16 vCPUs (AMD EPYC).", "r²SCAN+rVV10 levels of a slab (112 atoms): 144 s on 60 vCPUs (Intel Xeon)."]}